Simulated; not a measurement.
{"material": "amorphous Ge₄₂Se₅₈", "family": "infrared chalcogenide glasses", "design": {"base": "Ge", "second": "Se", "second_percent": 58, "third": null, "third_percent": 0, "fourth": null, "fourth_percent": 0}, "nominal_atomic_percent": {"Ge": 42.0, "Se": 58.0}, "method": "One cell of this glass, which learned potentials quenched from the melt and DFT then relaxed. One cell's values scatter about the glass's. The melts were cooled under a load, which was chosen to bring six trial glasses near their measured densities. So fast a quench leaves more disorder than a real glass has, and the composition may really crystallise or unmix. VASP then calculated the cells in r²SCAN+rVV10 at one k-point, without spin. A learned potential proposes how the ions follow a strain or a field, and directions in which it slides are pinned. That can leave one cell's modulus a fifth too high. The moduli are Voigt's averages, an upper bound. Neighbours are counted within 0.4 Å of the sum of their covalent radii but not across four-membered rings, and their means are over the atoms. The mean bond length averages each kind of bond's median. The formation energy is from the elements' crystals and molecules, with no correction. The electrons' responses are plain r²SCAN's. The spectrum is of independent electrons on a finer mesh, with the empty bands raised by HSE06's shift. Tauc's line is fitted where α is 100,000 to 400,000 per cm. The index is at 1550 nm, from that spectrum alone. The index leaves out the defects' absorption, below the Tauc gap or under 0.25 eV in r²SCAN. A nearly gapless cell's index can be a fifth from the others'.", "check_against_measurements": {"summary": "Against measurements on chalcogenide films and glasses, this method's mean error, and its root-mean-square error in a change, were: density 3% low and 4% (32 cases, and 1 with no value); Young's modulus 14% low and 20% (32 cases); index 7% high and 11% (18 cases); dielectric constant κ 4% high and 24% (8 cases, and 2 with no value); Tauc gap 22% low and 29% (27 cases). Over amorphous materials of all sorts, they were 1% high and 2% for 50 bond lengths, and 1% high and 13% for 53 coordination numbers. Between like materials the Tauc gap did no better than predicting no change. There were too few cases to judge dielectric constant κ. No formation energy or thermal conductivity was compared.", "properties": {"density": {"bar": "met", "least_change_taken_as_resolved": "10%"}, "Young's modulus": {"bar": "missed, with an error in a change of 20%, against a bar of 13% and 44% for predicting no change", "least_change_taken_as_resolved": "22%"}, "refractive index": {"bar": "missed, with an error in a change of 11%, against a bar of 3.5% and 22% for predicting no change", "least_change_taken_as_resolved": "13%"}, "mean bond length": {"bar": "missed, with an error in a change of 2.7% among films, against a bar of 2% and 22% for predicting no change", "least_change_taken_as_resolved": "4%"}, "mean coordination number": {"bar": "missed, with an error in a change of 13% (15% among films), against a bar of 10% and 69% for predicting no change", "least_change_taken_as_resolved": "17%"}}, "failed": {"Tauc gap, between like materials": "an error in a change of 29%, against a bar of 9% and 24% for predicting no change"}}, "atoms_in_the_cell": {"Ge": 42, "Se": 58}, "density_g_per_cm3": 4.52, "youngs_modulus_gpa": 22.357, "mean_coordination": 2.8, "mean_bond_length_angstrom": 2.431, "formation_energy_ev_per_atom": -0.164, "bulk_modulus_gpa": 17.487, "shear_modulus_gpa": 8.686, "failures": [], "structure_from_the_learned_potential": {"cubic_cell_side_angstrom": 13.992, "positions_angstrom": {"Ge": [[3.658, 9.818, 1.884], [2.647, 2.287, 9.058], [1.038, 1.789, 3.74], [3.067, 5.771, 10.049], [10.274, 10.85, 4.977], [13.306, 11.456, 10.542], [11.49, 6.897, 0.129], [7.107, 10.732, 3.597], [4.424, 2.917, 12.031], [5.134, 5.201, 3.487], [8.256, 13.652, 8.825], [10.221, 13.334, 12.433], [6.44, 4.96, 0.356], [9.027, 0.526, 3.524], [2.671, 4.465, 3.116], [13.256, 13.324, 0.328], [0.221, 13.805, 10.164], [6.805, 7.155, 2.597], [12.73, 5.499, 11.62], [3.591, 2.469, 5.612], [0.839, 10.261, 13.638], [4.216, 10.299, 10.967], [7.174, 1.437, 0.656], [0.907, 11.59, 3.098], [7.04, 10.179, 10.813], [7.487, 2.737, 5.877], [9.235, 7.318, 11.46], [10.788, 1.806, 8.316], [13.121, 6.297, 3.489], [5.577, 6.568, 10.901], [1.145, 8.843, 5.347], [6.496, 12.923, 13.011], [13.406, 9.127, 11.847], [10.194, 5.434, 8.826], [1.519, 9.648, 8.836], [10.887, 3.43, 5.027], [13.063, 1.646, 11.413], [0.428, 3.738, 11.203], [2.71, 8.167, 3.547], [8.063, 8.017, 8.22], [11.6, 13.385, 7.78], [6.667, 11.369, 6.982]], "Se": [[4.799, 6.513, 1.034], [8.304, 11.434, 12.683], [2.352, 0.816, 10.849], [0.946, 3.979, 8.872], [6.976, 0.787, 4.655], [5.432, 11.65, 4.957], [8.53, 9.113, 4.518], [4.398, 7.179, 4.815], [6.998, 6.056, 8.978], [1.6, 8.306, 10.789], [13.989, 9.816, 1.883], [6.846, 8.127, 12.3], [12.706, 1.576, 13.788], [1.401, 6.499, 2.365], [8.979, 11.907, 6.929], [3.562, 1.202, 3.687], [11.54, 11.803, 13.874], [10.329, 8.695, 13.192], [5.947, 13.02, 8.496], [2.42, 4.723, 12.285], [5.423, 3.956, 6.118], [0.49, 11.138, 5.394], [11.336, 7.432, 2.429], [4.615, 3.493, 9.55], [6.094, 9.878, 1.595], [8.731, 4.328, 4.655], [1.843, 4.081, 5.402], [2.464, 8.242, 7.206], [9.205, 9.363, 9.841], [13.754, 0.565, 7.968], [13.328, 10.383, 8.344], [10.933, 1.024, 4.87], [9.11, 12.128, 3.026], [6.216, 13.402, 1.342], [8.41, 5.766, 1.228], [7.191, 1.127, 12.281], [5.522, 2.984, 1.285], [6.076, 9.161, 7.645], [13.274, 7.3, 5.605], [13.555, 13.527, 2.721], [8.249, 2.23, 8.122], [3.058, 0.886, 7.232], [4.426, 12.486, 12.09], [13.76, 6.896, 13.351], [12.563, 3.952, 3.402], [9.852, 7.183, 6.986], [10.96, 2.57, 10.617], [10.91, 4.837, 13.082], [11.113, 12.431, 10.162], [6.52, 4.506, 12.025], [3.163, 12.04, 2.525], [2.891, 11.505, 9.258], [9.357, 1.748, 1.515], [11.763, 3.794, 7.224], [1.306, 12.64, 13.405], [12.087, 6.798, 9.761], [3.035, 9.23, 13.67], [1.358, 3.133, 1.653]]}}, "structure_relaxed_by_dft": {"cubic_cell_side_angstrom": 14.101, "positions_angstrom": {"Ge": [[3.819, 10.16, 1.889], [2.567, 2.379, 9.07], [0.959, 2.188, 3.7], [2.98, 5.905, 10.049], [10.246, 10.917, 5.138], [13.431, 11.454, 10.656], [11.434, 6.942, 0.212], [7.14, 10.686, 3.637], [4.383, 2.986, 12.012], [5.286, 5.431, 3.414], [7.957, 13.695, 8.965], [10.37, 13.359, 12.578], [6.547, 4.819, 0.283], [9.004, 0.383, 3.73], [2.808, 4.857, 2.975], [13.43, 13.446, 0.34], [0.168, 13.879, 10.298], [7.256, 6.953, 2.475], [12.789, 5.537, 11.766], [3.568, 2.657, 5.535], [0.91, 10.367, 13.752], [4.35, 10.555, 11.208], [7.264, 1.425, 0.817], [1.021, 11.833, 3.104], [7.222, 10.298, 10.79], [7.448, 2.618, 6.01], [9.273, 7.288, 11.54], [10.818, 1.663, 8.472], [13.281, 6.345, 3.208], [5.54, 6.667, 10.957], [1.256, 8.996, 5.277], [6.714, 13.07, 13.114], [13.507, 9.108, 12.059], [10.224, 5.338, 8.876], [1.515, 9.561, 8.956], [10.934, 3.163, 5.096], [13.181, 1.653, 11.544], [0.417, 3.816, 11.343], [2.967, 8.472, 3.545], [8.14, 7.999, 8.31], [11.579, 13.33, 7.94], [6.596, 11.416, 7.016]], "Se": [[5.159, 6.598, 0.968], [8.459, 11.488, 12.798], [2.321, 0.845, 10.832], [0.892, 4.123, 8.992], [6.906, 0.663, 4.782], [5.423, 11.6, 4.927], [8.574, 9.143, 4.684], [4.773, 7.476, 4.692], [6.964, 6.079, 9.034], [1.519, 8.132, 10.874], [0.107, 9.999, 1.925], [6.864, 8.27, 12.278], [12.842, 1.582, 13.922], [1.892, 6.907, 2.165], [8.901, 11.964, 7.166], [3.513, 1.323, 3.677], [11.756, 11.849, 14.002], [10.352, 8.716, 13.229], [5.697, 13.223, 8.23], [2.466, 4.846, 12.327], [5.474, 3.981, 6.143], [0.784, 11.371, 5.412], [11.144, 7.447, 2.456], [4.616, 3.464, 9.541], [6.22, 9.983, 1.57], [8.78, 4.123, 4.811], [1.93, 4.404, 5.238], [2.573, 8.386, 7.212], [9.382, 9.302, 9.894], [13.703, 0.469, 8.07], [13.459, 10.372, 8.441], [10.876, 0.713, 5.134], [9.119, 12.128, 3.121], [6.33, 13.443, 1.353], [8.621, 5.338, 1.182], [7.486, 1.18, 12.55], [5.533, 2.942, 1.332], [6.134, 9.196, 7.791], [13.374, 7.711, 5.336], [13.734, 13.751, 2.721], [8.211, 2.121, 8.268], [2.75, 1.121, 7.105], [4.722, 12.879, 11.942], [13.772, 6.908, 13.581], [12.393, 3.902, 3.482], [9.847, 7.058, 7.015], [11.024, 2.484, 10.755], [10.981, 4.853, 13.195], [11.158, 12.341, 10.286], [6.504, 4.53, 12.032], [3.23, 12.398, 2.406], [2.738, 11.492, 9.604], [9.422, 1.674, 1.785], [11.768, 3.617, 7.319], [1.347, 12.754, 13.45], [12.08, 6.775, 9.868], [3.192, 9.489, 13.754], [1.472, 3.461, 1.598]]}}, "run_times": ["melt and quench on a learned NEP in LAMMPS, and an anneal on PET-MAD-S 1.6, 6 runs (100 atoms): 879 to 1,271 s each on 4 vCPUs (AMD EPYC).", "r²SCAN+rVV10 relaxation in VASP, 6 runs (100 atoms): 599 to 1,491 s each on 16 vCPUs (AMD EPYC, Intel Xeon).", "r²SCAN response to a field in VASP, 4 runs (100 atoms): 952 to 1,137 s each on 16 vCPUs (Intel Xeon).", "r²SCAN+rVV10 force constants in VASP, 4 runs (100 atoms): 426 to 960 s each on 16 vCPUs (AMD EPYC, Intel Xeon).", "r²SCAN+rVV10 elastic constants in VASP, 6 runs (100 atoms): 595 to 1,159 s each on 16 vCPUs (AMD EPYC, Intel Xeon).", "HSE06 levels in VASP, 4 runs (100 atoms): 144 to 221 s each on 16 vCPUs (AMD EPYC, Intel Xeon).", "r²SCAN optical spectrum in VASP, 4 runs (100 atoms): 330 to 411 s each on 16 vCPUs (Intel Xeon)."]}